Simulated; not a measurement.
{"formula": "Ce2HfTiN5", "space_group": "Cmc2_1", "property": "band gap", "method": {"name": "HSE06, without phonons or spin–orbit coupling", "program": "dft", "known_error": "We have no test on such magnets, and in our tests on 44 magnetic insulators of 3d metals HSE06 missed the measured gap by 0.7 eV on average."}, "notes": ["Whether the gap is direct is judged in the zone of the magnetic cell, which is twice as large as the crystal's primitive cell and folds its bands.", "The remaining notes are on the crystal's structure and ground state.", "r²SCAN leaves the 4f electron of trivalent Ce at the Fermi level, which can make an insulator a metal. A partly filled 4f shell has several states in r²SCAN, and a calculation can end in one that is up to 0.1 eV per atom above the lowest.", "r²SCAN can give a metal moments that are too large, or that the real one lacks, and can choose the wrong order."], "caution": "The crystal's structure or ground state is in some doubt; see the notes after the results.", "structure": {"cell": {"a": 3.365, "b": 13.482, "c": 10.455}, "sites": [["Ce", "4a", 0, 0.112, 0], ["Ce", "4a", 0, 0.1398, 0.4079], ["Hf", "4a", 0, 0.2152, 0.6909], ["Ti", "4a", 0, 0.4824, 0.2244], ["N", "4a", 0, 0.0544, 0.6461], ["N", "4a", 0, 0.2803, 0.0394], ["N", "4a", 0, 0.3076, 0.3161], ["N", "4a", 0, 0.3744, 0.684], ["N", "4a", 0, 0.4942, 0.9048]], "relaxed_in": "r²SCAN", "starting_structure": "a calculated one from the Alexandria database"}, "values": {"band_gap_eV": 0.23, "gap_type": "indirect", "least_direct_gap_eV": 0.62, "sizes_of_the_largest_moments_within_atomic_spheres_μB": {"Ce": 0.85}}, "ground_state": {"method": "r²SCAN", "program": "dft", "energy_above_hull_meV_per_atom": 39, "band_gap_eV": 0.0, "band_gap_with_spin_orbit_eV": 0.0, "magnetic_order": "antiferromagnetic", "kind_of_order_is_decided_in_this_method": false}, "notes_on_the_results": {"notes": ["The remaining notes are on the crystal's structure and ground state.", "The magnetic order is undecided, since the lowest states are too close to rank with confidence."]}, "run_times": {"this_property": ["HSE06 single point with band energies, 2 runs (36 atoms, 32 k-points, spin-polarised): 71 min (bands at 7 k-points) and 1.8 h (bands at 4 k-points) on 32 vCPUs (Intel Xeon).", "PBEsol+U single point (36 atoms, 6 k-points, spin-polarised): 4.5 min on 4 vCPUs (Intel Xeon).", "PBEsol+U single point (36 atoms, 6 k-points, spin-polarised): 9.1 min on 16 vCPUs (Intel Xeon).", "PBEsol+U search for the lowest filling of the orbitals (36 atoms, 6 k-points, spin-polarised, light settings): 18 min on 16 vCPUs (Intel Xeon).", "HSE06 single point with band energies, unfinished (36 atoms, 32 k-points, bands at 7 k-points, spin-polarised): 10 h on 32 vCPUs (Intel Xeon).", "Together these used 422 vCPU-hours."]}}